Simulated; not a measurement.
{"formula": "Ba2YInTe5", "space_group": "Cmc2_1", "property": "refractive index and optical absorption", "method": {"name": "r²SCAN+rVV10 by independent particles, moved to HSE06's gap, without excitons, local fields, phonons or spin–orbit coupling", "program": "dft", "known_error": "In our tests on 54 crystals with direct gaps over 1.2 eV, it missed the refractive index measured below the gap by 3% on average, while Abbe numbers were about a quarter too high, and absorption near the edge was often only half the measured."}, "notes": ["If p, d or f levels of Te form a band edge, spin–orbit coupling mixes them, which can brighten a weak or forbidden transition, though not one that parity forbids.", "The onsets share the error of HSE06's gap. In our tests on 150 semiconductors to which it gave 1 to 4 eV, HSE06 missed the measured gap by 0.3 eV on average, and was up to about 1 eV too narrow in ionic ones.", "The remaining notes are on the crystal's structure and ground state.", "Without spin–orbit coupling, a narrow gap in r²SCAN+rVV10 of a compound of Sb, Te, Hg or Tl can be too wide as well as too narrow.", "With spin–orbit coupling a gap in r²SCAN+rVV10 is usually too narrow, so it needn't be nearer the real one than the gap without."], "caution": "Some of these results are doubtful; see the notes after them.", "structure": {"cell": {"a": 4.545, "b": 20.228, "c": 14.189}, "sites": [["Ba", "4a", 0, 0.1191, 0], ["Ba", "4a", 0, 0.1304, 0.3663], ["Y", "4a", 0, 0.2088, 0.6642], ["In", "4a", 0, 0.444, 0.249], ["Te", "4a", 0, 0.049, 0.6316], ["Te", "4a", 0, 0.2922, 0.0207], ["Te", "4a", 0, 0.3097, 0.3174], ["Te", "4a", 0, 0.3563, 0.681], ["Te", "4a", 0, 0.4956, 0.921]], "relaxed_in": "r²SCAN+rVV10", "starting_structure": "a measured one from the Crystallography Open Database"}, "values": {"refractive_index_at_long_wavelengths": 2.75, "electronic_permittivity": 7.56, "refractive_index_at_589_nm": 3.12, "refractive_index_at_589_nm_by_polarisation": {"along a": 3.19, "along b": 2.93, "along c": 3.23}, "birefringence_at_long_wavelengths": 0.132, "birefringence_at_589_nm": 0.302, "abbe_number": null, "onset_of_direct_absorption_at_1_per_μm_eV": 1.53, "onset_above_band_gap_eV": 0.13, "onset_of_direct_absorption_at_10_per_μm_eV": 2.61, "direct_absorption_at_589_nm_per_μm": 4.5, "efficiency_of_an_ideal_solar_cell_0.5_μm_thick_by_direct_absorption_percent": 27.9}, "ground_state": {"method": "r²SCAN+rVV10", "program": "dft", "energy_above_hull_meV_per_atom": 0, "magnetic_order": "none"}, "notes_on_the_results": {"notes": ["Every transition is moved up by 0.35 eV, which makes the least direct gap 1.40 eV, as in HSE06. That is also its band gap.", "The transition across r²SCAN+rVV10's least direct gap, at Γ, is weak: its Kane energy 2|p|²/m is 0.58 eV, as a mean over polarisations (0.00 along a, 1.7 along b and 0.00 along c). The first transition at that point whose mean Kane energy is 1 eV or more lies 0.09 eV higher.", "The polarisations' onsets lie close together: their spread, from where one reaches 1 per μm to where all do, is 0.04 eV.", "Up to 8 eV, the mean ε₂, smoothed, has a peak of 11 at 5.3 eV.", "Light of 589 nm lies above the direct gap, so the index there is the real part of a complex one, which we haven't tested and which can change fast with the wavelength. The mean index rises by 0.2818 from 656 to 486 nm, for an Abbe number of 7.5, which doesn't count, since the crystal absorbs at or near those wavelengths.", "Sunlight (AM1.5G) offers 32.8 mA/cm² above the band gap of 1.40 eV, of which a film 500 nm thick on a mirror, with no reflection at its front, absorbs 27.5. With only the radiative loss of a perfect absorber with that gap, a film's efficiency would be 27.9%.", "Spin–orbit coupling, which is left out, narrows the least direct gap by 0.26 eV, and may move the onsets by as much. The absorption at 589 nm could then be much stronger."]}, "run_times": {"this_property": ["HSE06 single point (18 atoms, 24 k-points): 43 s on 32 vCPUs (Intel Xeon).", "r²SCAN+rVV10 single point with independent-particle optics (18 atoms, 24 k-points, 141 empty bands): 5.4 min on 16 vCPUs (AMD EPYC).", "r²SCAN+rVV10 single point with independent-particle optics (18 atoms, 24 k-points, 1 k-point for the optics, 61 empty bands): 1.9 min on 4 vCPUs (AMD EPYC).", "Together these used 1.9 vCPU-hours."]}}